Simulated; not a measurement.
{"formula": "C24H16Cd2N14O6", "space_group": "P-1", "property": "spin–orbit splittings at the band edges", "method": {"name": "r²SCAN with spin–orbit coupling", "program": "dft", "known_error": "In our tests on 11 semiconductors with no atom heavier than tellurium, r²SCAN's split-off energies were typically 5% under the measured ones (in Carrier and Wei, arXiv:cond-mat/0403409), while its gaps are usually too narrow, and its spin splittings have had only one test against measurement (Sakano et al., arXiv:1205.3005)."}, "notes": ["The bands, and so the gap, were made self-consistent with spin–orbit coupling, with no atom moved.", "The crystal has an inversion, which with time reversal keeps every level twofold, so no band's spins are split.", "Coordinates of k are in the reciprocal axes of the conventional cell.", "The remaining notes are on the crystal's structure and ground state.", "r²SCAN makes azides too stable beside N₂. So an azide can seem stable though the real one would release energy by giving off N₂.", "The gap in r²SCAN+rVV10 is typically 20 to 30% too narrow, by our tests."], "structure": {"cell": {"a": 6.23, "b": 10.578, "c": 11.121, "alpha": 107.81, "beta": 95.4, "gamma": 107.08}, "sites": [["Cd", "2i", 0.1877, 0.3174, 0.1973], ["C", "2i", 0.0496, 0.5623, 0.1315], ["C", "2i", 0.0888, 0.3969, 0.9468], ["C", "2i", 0.1243, 0.6232, 0.2738], ["C", "2i", 0.1541, 0.7628, 0.3445], ["C", "2i", 0.1967, 0.2875, 0.9031], ["C", "2i", 0.2255, 0.8116, 0.4771], ["C", "2i", 0.2455, 0.585, 0.4583], ["C", "2i", 0.2698, 0.7212, 0.5355], ["C", "2i", 0.2866, 0.1055, 0.9435], ["C", "2i", 0.2897, 0.2669, 0.793], ["C", "2i", 0.3736, 0.0739, 0.8316], ["C", "2i", 0.3755, 0.1567, 0.7561], ["O", "2i", 0.2015, 0.2735, 0.3938], ["O", "2i", 0.2156, 0.1025, 0.2299], ["O", "2i", 0.2086, 0.0783, 0.4174], ["N", "2i", 0.1298, 0.4603, 0.074], ["N", "2i", 0.1744, 0.537, 0.3306], ["N", "2i", 0.2013, 0.21, 0.9789], ["N", "2i", 0.2179, 0.7606, 0.8555], ["N", "2i", 0.2081, 0.1495, 0.3485], ["N", "2i", 0.3149, 0.6813, 0.8172], ["N", "2i", 0.4111, 0.6015, 0.778], ["H", "2i", 0.1282, 0.8348, 0.2984], ["H", "2i", 0.2452, 0.9195, 0.5325], ["H", "2i", 0.2829, 0.5116, 0.4998], ["H", "2i", 0.2833, 0.0446, 1.0065], ["H", "2i", 0.2933, 0.3348, 0.7369], ["H", "2i", 0.3241, 0.7553, 0.6387], ["H", "2i", 0.4401, 0.9876, 0.8067], ["H", "2i", 0.4418, 0.1368, 0.6684]], "relaxed_in": "r²SCAN+rVV10", "starting_structure": "a measured one from the Crystallography Open Database"}, "values": {"r²SCAN_gap_without_the_coupling_eV": 2.12, "r²SCAN_gap_with_the_coupling_eV": 2.12, "valence_top_at": "Γ", "conduction_bottom_at": "zone-boundary point k = (0.5, 0, 0)", "valence_spin_splitting_meV": 0, "valence_spin_splitting_coefficient_α_eV_Å": 0, "conduction_spin_splitting_meV": 0, "conduction_spin_splitting_coefficient_α_eV_Å": 0}, "ground_state": {"method": "r²SCAN+rVV10", "program": "dft", "energy_above_hull_meV_per_atom": 384, "magnetic_order": "none"}, "notes_on_the_results": {"notes": ["Without the coupling, neither edge is a threefold level that lies clear of the other bands, so no split-off energy is given.", "The remaining notes are on the crystal's structure and ground state.", "Its volume ends 6% smaller than in the measured structure from which it began. The calculation leaves out thermal and zero-point expansion."]}, "run_times": {"this_property": ["r²SCAN single point, 2 runs (62 atoms): 10 s (16 k-points) and 33 s (72 k-points) on 16 vCPUs (AMD EPYC).", "r²SCAN single point with band energies, 2 runs (62 atoms, 16 k-points): 20 s (bands at 38 k-points) and 30 s (bands at 81 k-points) on 16 vCPUs (AMD EPYC).", "r²SCAN+SOC single point with band energies (62 atoms, 16 k-points, with a search for the band edges over many further k-points): 39 s on 16 vCPUs (AMD EPYC).", "Together these used 35 vCPU-minutes."]}}